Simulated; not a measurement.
{"series": "Cu in place of Ti at the grain boundaries of TiN (rock salt)", "what_changes": "the boundary", "about": "These values are gathered from the members' own records, and the series may have further members that aren't given here. A pair of members is compared in the methods that have both. The methods disagree on it if two put it in opposite orders, each by more than any stated margin, and it's otherwise too close to tell if one is within that margin. Signs are counted likewise. A percentage is null where the mean size is within the margin. Agreement between methods doesn't show that they're right.", "quantities": [{"quantity": "segregation energy, in eV: the guest's lowest form at the boundary less its lowest in the bulk, so negative where it's bound", "methods_and_checks": ["r²SCAN relaxations, from a learned potential's search, with the other methods as single points on those structures, scaled to their own lattices. They're at 0 K, with one guest in a small periodic cell. A guest is kept to its named sort of site, in the bulk too, though it may prefer another. In our tests on 6 cases in conducting compounds, twice the area moved the lowest segregation energy by 0.03 eV on average (3% of the mean size, and at most 0.05 eV), and the change in the work of separation by 0.02 eV on average (2% of the mean size, and at most 0.03 eV). Harder searches on other potentials found a form over 0.05 eV lower, in the bulk or at the boundary, in 1 of 20 random cases, and on the faces in 1 of 20. The wider cells were of NiAl, RuAl and TiN, the searches were in those, ZrN and TaN, and neither had a silicide or an antisite. Too few measurements could be compared to pass or fail our segregation energies in conducting compounds. Against the only one, a loosely measured free energy in NiAl, r²SCAN bound the guest too strongly, by 438% of the measured size."], "members": [{"member": "Σ5 (210)[001] symmetric tilt boundary", "r²SCAN": -0.89, "PBEsol": -0.74, "RPBE": -0.88}, {"member": "Σ5 (310)[001] symmetric tilt boundary", "r²SCAN": -0.92, "PBEsol": -0.91, "RPBE": -0.95}, {"member": "Σ13 (510)[001] symmetric tilt boundary", "r²SCAN": -0.78, "PBEsol": -0.73, "RPBE": -0.75}, {"member": "Σ3 (112)[1-10] symmetric tilt boundary", "r²SCAN": -0.89, "PBEsol": -0.99, "RPBE": -0.85}], "agreement": {"margin": 0.05, "all methods": {"on_each_member's_sign": {"agree": 4, "disagree": 0}, "on_each_pair's_order": {"agree": 2, "disagree": 1, "too_close_to_tell": 3}}, "PBEsol against r²SCAN": {"on_each_member's_sign": {"agree": 4, "disagree": 0}, "on_each_pair's_order": {"agree": 2, "disagree": 0, "too_close_to_tell": 4}, "mean_difference": 0.0275, "mean_absolute_difference_as_percent_of_the_mean_size": 8.9, "mean_absolute_difference_in_changes_between_members_as_percent_of_their_mean_size": 188.1}, "RPBE against r²SCAN": {"on_each_member's_sign": {"agree": 4, "disagree": 0}, "on_each_pair's_order": {"agree": 3, "disagree": 0, "too_close_to_tell": 3}, "mean_difference": 0.0125, "mean_absolute_difference_as_percent_of_the_mean_size": 3.2, "mean_absolute_difference_in_changes_between_members_as_percent_of_their_mean_size": 54.8}}}, {"quantity": "change in the ideal work of separation, in eV for each guest, when the boundary is parted into two free faces, with the guest in its lowest form on or just under either face", "methods_and_checks": ["r²SCAN relaxations, from a learned potential's search, with the other methods as single points on those structures, scaled to their own lattices. They're at 0 K, with one guest in a small periodic cell. A guest is kept to its named sort of site, in the bulk too, though it may prefer another. In our tests on 6 cases in conducting compounds, twice the area moved the lowest segregation energy by 0.03 eV on average (3% of the mean size, and at most 0.05 eV), and the change in the work of separation by 0.02 eV on average (2% of the mean size, and at most 0.03 eV). Harder searches on other potentials found a form over 0.05 eV lower, in the bulk or at the boundary, in 1 of 20 random cases, and on the faces in 1 of 20. The wider cells were of NiAl, RuAl and TiN, the searches were in those, ZrN and TaN, and neither had a silicide or an antisite. Too few measurements could be compared to pass or fail our changes to cohesion in conducting compounds. r²SCAN had the right sign for 0 of 2 guests that mechanical tests find to strengthen NiAl's boundaries, or for 2 of 2 with the guest left where the cut finds it. No other compound was checked."], "members": [{"member": "Σ5 (210)[001] symmetric tilt boundary", "r²SCAN": -0.44, "PBEsol": -0.65, "RPBE": -0.46}, {"member": "Σ5 (310)[001] symmetric tilt boundary", "r²SCAN": -0.33, "PBEsol": -0.41, "RPBE": -0.32}, {"member": "Σ13 (510)[001] symmetric tilt boundary", "r²SCAN": -0.58, "PBEsol": -0.68, "RPBE": -0.62}, {"member": "Σ3 (112)[1-10] symmetric tilt boundary", "r²SCAN": -0.54, "PBEsol": -0.68, "RPBE": -1.03}], "agreement": {"margin": 0.05, "all methods": {"on_each_member's_sign": {"agree": 4, "disagree": 0}, "on_each_pair's_order": {"agree": 3, "disagree": 0, "too_close_to_tell": 3}}, "PBEsol against r²SCAN": {"on_each_member's_sign": {"agree": 4, "disagree": 0}, "on_each_pair's_order": {"agree": 3, "disagree": 0, "too_close_to_tell": 3}, "mean_difference": -0.133, "mean_absolute_difference_as_percent_of_the_mean_size": 28.0, "mean_absolute_difference_in_changes_between_members_as_percent_of_their_mean_size": 50.6}, "RPBE against r²SCAN": {"on_each_member's_sign": {"agree": 4, "disagree": 0}, "on_each_pair's_order": {"agree": 5, "disagree": 0, "too_close_to_tell": 1}, "mean_difference": -0.135, "mean_absolute_difference_as_percent_of_the_mean_size": 29.6, "mean_absolute_difference_in_changes_between_members_as_percent_of_their_mean_size": 178.8}}}]}